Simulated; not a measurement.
{"formula": "Cu2SnTe3", "space_group": "Fdd2", "property": "Mössbauer parameters", "of": {"nucleus": "119Sn"}, "method": {"name": "r²SCAN+rVV10", "program": "dft", "known_error": "In our tests its isomer shifts missed 27 measured ones by 0.12 mm/s on average, and its splittings were typically a quarter off, and too large for tin(II)."}, "notes": ["The parameters are for atoms at rest. Velocities are for the γ ray of 23.87 keV. The splitting has the sign of eQVzz, for the excited level's tabulated quadrupole moment Q of −132 mb (Stone, IAEA, INDC(NDS)-0833, 2021).", "The isomer shift is against CaSnO₃ or SnO₂, from the density at the nucleus by a straight line that is fitted to the measured shifts of 27 sites. How well it ranks similar crystals hasn't been tested.", "Spin–orbit coupling is left out, which can move the gradients at and beside Sn and Te. In our tests it moved some heavy elements' by next to nothing, and Bi's in Bi₂Se₃ by over half.", "The remaining notes are on the crystal's structure and ground state.", "r²SCAN+rVV10 puts Cu's and Ag's filled d levels too high, so such a compound's gap is typically 0.6 to 1.1 eV too narrow, and can close."], "structure": {"cell": {"a": 8.613, "b": 25.82, "c": 12.182}, "sites": [["Cu", "8a", 0, 0, 0], ["Cu", "8a", 0, 0, 0.4945], ["Cu", "16b", 0.0095, 0.1666, 0.4913], ["Sn", "16b", 0.0148, 0.3299, 0.4929], ["Te", "16b", 0.0019, 0.2567, 0.8587], ["Te", "16b", 0.0197, 0.417, 0.8814], ["Te", "16b", 0.0174, 0.0775, 0.8664]], "relaxed_in": "r²SCAN+rVV10", "starting_structure": "a calculated one from the Materials Project"}, "values": {"sites": {"Sn": {"isomer_shift_mm_per_s": 2.21, "quadrupole_splitting_mm_per_s": 0.78, "Vzz_1e21_V_per_m2": -8.71, "asymmetry": 0.73, "Vzz_axis": "at 31° to its shortest bond (to Te)"}}}, "ground_state": {"method": "r²SCAN+rVV10", "program": "dft", "energy_above_hull_meV_per_atom": 20, "magnetic_order": "none"}, "notes_on_the_results": {"notes": ["By Löwdin's projections, Sn's valence shell holds 1.48 s and 2.23 p electrons, of which the p orbital along the axis of Vzz holds 0.78 electrons, and the two across it 0.73 each on average. These counts move charge from anions to cations, so they compare only between sites with like neighbours, and to about 0.03 electron. In our tests an imbalance of under 0.2 electron followed the gradient poorly. In a few test crystals an s electron was worth about +3.6 mm/s of shift, and a p electron −0.4.", "The remaining notes are on the crystal's structure and ground state.", "Spin–orbit coupling takes the ground state's density of states at the Fermi level from 0.05 to 0.08 per eV per atom."]}, "run_times": {"this_property": ["r²SCAN+rVV10 single point with electric field gradients, 2 runs (24 atoms): 2.3 min (135 k-points) and 3.1 min (288 k-points) on 16 vCPUs (Intel Xeon).", "r²SCAN+rVV10 single point (24 atoms, 135 k-points): 2.1 min on 16 vCPUs (Intel Xeon).", "Together these used 2.0 vCPU-hours."]}}